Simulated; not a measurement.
{"material": "amorphous SiO₂/largely crystalline HfO₂ with an oxide layer of 50% Gd and 50% Nb", "family": "dipole layers between amorphous silica and largely crystalline hafnia", "design": {"dopant": "Nb", "codopant": "Gd", "share": 50}, "added_cations_1e14_per_cm2": {"Gd": 3.63, "Nb": 3.63}, "method": "Learned potentials made this structure. NEP89 quenched the two films, and PET-MAD relaxed them, and then, with every mass set to 25 u, melted the middle of the stack at 5000 K, held it at 3200 K for 4.5 ps, cooled it to 1400 K in 9 ps and then to 100 K, and relaxed it. r²SCAN in VASP at 420 eV (PAW, Γ point, dipole correction) then relaxed it for up to 12 steps, towards 0.12 eV/Å. Atoms tagged 0 stayed where the potentials put them, and those tagged 2 moved as one body. A threshold shift is the vacuum step of a blank, which is the same stack with a layer of HfO₂, less this stack's. The learned potential is poor for open 4f shells, so it melted Y in place of Gd, and only the DFT relaxation tells the two apart. There Gd is trivalent, with its 4f electrons held in the core, so their levels are left out of the gap. Our DFT code has no PAW file of Eu, Gd or Yb with 4f in the core, so VASP calculated these cells. The undoped ones are our DFT code's.", "check_against_measurements": "This method missed its check: for six elements, differences between mean shifts were 0.32 V off, where 0.25 was allowed and predicting no change gives 0.44. That supports a large change's direction, and not its size. The other quantities are unchecked. Measured with Gd alone, in other stacks: about −0.35 V from a cap of unknown dose, though +0.11 V without the gate's silicon overlayer (Caraveo-Frescas et al., Applied Physics Letters, 2012). No measured shift was compared for Nb.", "limits": "There is no silicon channel, gate metal or fixed charge, and the layer was put at the interface by hand. The potentials have no explicit long-range electrostatics. PET-MAD's energies favour large dipoles more than r²SCAN's do, so it probably exaggerates differences between layers. The slab's free faces can set its gap. The melt's height is fixed by an assumed volume for each oxide, which the added thickness mostly repeats.", "note": "This is one small glass. Its step scatters from glass to glass by 0.6 to 1.2 V, depending on the layer, so only the mean of many is a prediction. A state's shares are of its weight inside VASP's PAW spheres, and another division would give other shares.", "zero_of_the_shifts": "The blank only adds HfO₂ to HfO₂, which should shift nothing, yet its vacuum step lies 0.26 ± 0.05 V from that of the stack with no layer, for an unknown cause. So the zero of these shifts is unsure by about that much, and those from the blank were mostly more negative than the measured ones. This layer's mean shift is negative from the blank and positive from the stack with no layer, so the calculation doesn't show which way it moves a threshold.", "threshold_shift_of_all_cells_V": {"mean": -0.213, "standard_error": 0.074, "cells": 127, "mean_from_the_stack_with_no_layer": 0.05}, "r2SCAN": {"vacuum_step_hafnia_less_silica_eV": -1.744, "slab_gap_eV": 2.774, "highest_filled_state_shares": {"Si": 0.01, "O": 0.97, "Hf": 0.0, "Gd": 0.02, "Nb": 0.01}, "lowest_empty_state_shares": {"Si": 0.0, "O": 0.18, "Hf": 0.02, "Gd": 0.03, "Nb": 0.76}, "threshold_shift_V": -0.338, "largest_force_left_eV_per_angstrom": 0.147, "dopants": {"Gd": {"effective_coordination_number": 4.91, "oxygen_bond_angstrom": 2.264, "share_of_its_oxygens_on_Si": 0.47, "share_of_its_oxygens_on_Hf": 0.26}, "Nb": {"effective_coordination_number": 4.88, "oxygen_bond_angstrom": 1.96, "share_of_its_oxygens_on_Si": 0.28, "share_of_its_oxygens_on_Hf": 0.44}}, "Si_O_Si_bridges": 42, "oxygens_on_one_Si": 12, "O_O_bonds": 0}, "structure_from_the_learned_potentials": {"cell_angstrom": [10.5, 10.5, 30.0], "elements": "Si Si Si O O Si O Si O O O O O Si O Si O Si O O O Si O O Si O O O O O Si Si Si O Si Si O Si O O O O Si O Si O O O O O Si Si O O O Si Si O O O Si O O Si O O O O O O O O Hf O O O Hf O O O O O O O O O O O Hf Hf O O O O Hf O Hf Hf Hf Hf Hf O O O O Hf O Hf O Hf Hf O O O O Hf O O Hf O Hf Hf Hf O O Hf Hf O Hf Hf O O O O Hf O O O O O O O O O Gd Nb O O O O O O O Gd O O O O O O Nb O O Nb O Gd Gd Nb", "tags": "100000100111101010100010000011111100110000011010001111111110111101101000122212212212222111111221112121211212122211211122211221112212212111221221111111111111111111111111", "positions_angstrom": [[5.88, 4.313, 15.256], [4.351, 6.326, 9.032], [2.448, 8.462, 8.184], [2.838, 4.144, 6.344], [7.627, 9.33, 5.486], [5.653, 1.527, 7.933], [5.195, 0.693, 9.224], [7.677, 0.293, 6.18], [6.146, 0.677, 6.614], [5.279, 2.899, 14.75], [8.839, 5.671, 12.307], [3.906, 6.557, 10.574], [5.749, 5.272, 13.892], [7.079, 5.138, 6.286], [7.768, 8.144, 12.381], [1.261, 4.443, 6.593], [1.92, 3.328, 10.632], [0.442, 7.311, 6.534], [4.345, 9.259, 10.91], [1.574, 8.473, 6.8], [0.241, 3.421, 5.792], [9.214, 2.897, 6.108], [8.456, 2.932, 12.123], [8.537, 1.519, 5.449], [8.112, 7.9, 6.116], [5.745, 7.101, 8.874], [7.882, 7.853, 7.737], [10.353, 6.924, 7.985], [9.946, 4.102, 10.36], [9.436, 0.398, 12.262], [0.384, 7.193, 9.575], [8.5, 7.07, 11.502], [9.493, 4.202, 11.91], [1.222, 5.924, 10.167], [7.291, 6.694, 8.726], [4.309, 4.074, 7.022], [4.981, 7.644, 12.666], [4.878, 6.608, 13.901], [3.362, 9.729, 8.532], [4.557, 2.524, 7.334], [8.149, 4.062, 5.724], [8.451, 0.153, 7.598], [8.473, 1.536, 8.466], [9.898, 7.627, 10.801], [3.942, 10.438, 9.854], [7.405, 5.312, 7.878], [1.421, 8.421, 9.434], [3.285, 7.091, 8.098], [7.002, 2.208, 8.536], [9.685, 7.836, 5.682], [3.767, 7.857, 11.542], [8.366, 1.375, 11.506], [7.787, 6.461, 10.191], [4.609, 0.471, 13.882], [6.924, 0.781, 11.76], [0.149, 0.574, 13.291], [2.436, 2.107, 11.605], [8.944, 1.332, 9.98], [1.348, 1.327, 12.534], [4.376, 4.826, 8.456], [4.139, 1.975, 14.06], [4.931, 5.003, 16.493], [3.57, 2.618, 12.645], [0.954, 4.358, 9.824], [0.984, 4.418, 8.213], [2.97, 0.988, 10.562], [2.347, 7.972, 12.244], [9.368, 2.627, 7.706], [5.22, 7.402, 15.286], [7.318, 6.586, 5.551], [1.026, 5.926, 5.956], [5.529, 4.662, 6.096], [1.377, 9.915, 20.475], [3.851, 6.382, 22.728], [6.338, 1.135, 24.487], [3.851, 9.881, 22.73], [6.608, 2.869, 20.431], [6.38, 6.382, 22.53], [1.133, 6.378, 22.551], [5.228, 4.62, 20.813], [6.337, 4.633, 24.485], [3.539, 1.128, 24.548], [5.23, 1.15, 20.894], [8.778, 8.129, 24.551], [1.093, 4.628, 24.508], [6.338, 8.138, 24.48], [9.108, 2.875, 22.736], [10.152, 5.966, 15.33], [6.684, 9.856, 20.42], [4.076, 8.152, 19.188], [5.301, 8.152, 20.873], [0.005, 4.636, 20.912], [10.014, 1.468, 14.541], [6.38, 9.889, 22.526], [2.39, 6.379, 24.131], [8.036, 9.853, 18.853], [1.372, 6.367, 20.127], [9.19, 4.445, 19.32], [10.225, 1.126, 23.031], [9.142, 1.138, 19.114], [7.631, 9.88, 24.115], [2.571, 4.568, 20.341], [1.135, 9.88, 22.55], [5.191, 2.829, 18.925], [2.551, 1.233, 20.623], [2.39, 2.877, 24.13], [7.969, 2.915, 18.889], [10.222, 4.626, 23.033], [7.83, 8.137, 20.613], [7.631, 6.379, 24.118], [2.39, 9.879, 24.131], [9.107, 9.877, 22.734], [10.498, 8.058, 20.756], [2.982, 6.329, 18.562], [6.382, 2.878, 22.528], [1.347, 2.881, 20.447], [0.444, 5.181, 18.564], [7.744, 1.13, 20.638], [7.63, 2.876, 24.117], [3.538, 8.129, 24.547], [4.969, 4.631, 23.012], [4.191, 4.679, 19.069], [6.787, 6.416, 20.445], [1.135, 2.873, 22.549], [3.853, 2.88, 22.732], [9.277, 8.263, 19.04], [4.047, 1.104, 19.266], [2.748, 9.959, 18.874], [4.968, 8.133, 23.009], [4.97, 1.131, 23.011], [1.753, 7.411, 15.881], [1.094, 8.13, 24.508], [8.777, 4.626, 24.549], [8.444, 6.335, 18.921], [10.224, 8.129, 23.033], [7.752, 4.618, 20.762], [0.004, 1.083, 20.924], [2.891, 2.252, 15.174], [1.094, 1.13, 24.508], [8.78, 1.125, 24.55], [0.002, 2.718, 19.003], [9.108, 6.378, 22.739], [3.537, 4.63, 24.546], [5.25, 9.945, 18.965], [1.006, 7.44, 13.752], [0.768, 5.874, 16.795], [7.63, 10.121, 14.854], [7.414, 4.152, 15.628], [9.721, 8.981, 16.673], [2.392, 4.999, 16.421], [2.532, 8.043, 20.508], [0.086, 4.069, 13.07], [3.3, 6.31, 14.264], [6.322, 9.758, 13.082], [5.413, 6.417, 18.955], [2.759, 2.702, 18.344], [3.725, 8.305, 17.149], [8.84, 1.168, 17.053], [0.616, 7.467, 18.272], [0.286, 3.69, 16.429], [3.704, 6.634, 16.252], [1.184, 0.915, 16.75], [0.095, 10.007, 18.94], [1.809, 2.598, 16.644], [0.394, 9.642, 14.095], [9.334, 3.734, 14.817], [1.466, 9.264, 17.147], [9.165, 10.489, 15.702]]}, "structure_after_r2SCAN": {"cell_angstrom": [10.5, 10.5, 30.0], "elements": "Si Si Si O O Si O Si O O O O O Si O Si O Si O O O Si O O Si O O O O O Si Si Si O Si Si O Si O O O O Si O Si O O O O O Si Si O O O Si Si O O O Si O O Si O O O O O O O O Hf O O O Hf O O O O O O O O O O O Hf Hf O O O O Hf O Hf Hf Hf Hf Hf O O O O Hf O Hf O Hf Hf O O O O Hf O O Hf O Hf Hf Hf O O Hf Hf O Hf Hf O O O O Hf O O O O O O O O O Gd Nb O O O O O O O Gd O O O O O O Nb O O Nb O Gd Gd Nb", "tags": "100000100111101010100010000011111100110000011010001111111110111101101000122212212212222111111221112121211212122211211122211221112212212111221221111111111111111111111111", "positions_angstrom": [[6.4, 4.18, 15.137], [4.351, 6.326, 9.032], [2.448, 8.462, 8.184], [2.838, 4.144, 6.344], [7.627, 9.33, 5.486], [5.653, 1.527, 7.933], [5.282, 0.606, 9.198], [7.677, 0.293, 6.18], [6.146, 0.677, 6.614], [5.65, 2.878, 14.565], [8.926, 5.522, 12.196], [3.915, 6.47, 10.575], [6.538, 5.199, 13.814], [7.079, 5.138, 6.286], [8.051, 7.989, 12.61], [1.261, 4.443, 6.593], [2.106, 3.345, 10.59], [0.442, 7.311, 6.534], [4.363, 9.165, 10.886], [1.574, 8.473, 6.8], [0.241, 3.421, 5.792], [9.214, 2.897, 6.108], [8.644, 2.802, 12.174], [8.537, 1.519, 5.449], [8.112, 7.9, 6.116], [5.745, 7.101, 8.874], [7.882, 7.853, 7.737], [10.353, 6.924, 7.985], [10.058, 3.942, 10.315], [9.735, 0.343, 12.152], [0.42, 7.157, 9.562], [8.605, 6.979, 11.534], [9.629, 4.082, 11.864], [1.248, 5.889, 10.171], [7.291, 6.694, 8.726], [4.309, 4.074, 7.022], [5.352, 7.48, 12.452], [5.539, 6.452, 13.695], [3.362, 9.729, 8.532], [4.557, 2.524, 7.334], [8.149, 4.062, 5.724], [8.451, 0.153, 7.598], [8.473, 1.536, 8.466], [9.995, 7.566, 10.85], [4.025, 10.368, 9.846], [7.405, 5.312, 7.878], [1.437, 8.402, 9.449], [3.285, 7.091, 8.098], [7.002, 2.208, 8.536], [9.685, 7.836, 5.682], [3.954, 7.743, 11.58], [8.519, 1.258, 11.546], [7.795, 6.573, 10.206], [4.774, 0.453, 13.982], [7.146, 0.59, 11.967], [0.404, 0.594, 13.201], [2.668, 2.142, 11.558], [8.922, 1.272, 9.975], [1.605, 1.385, 12.529], [4.376, 4.826, 8.456], [4.4, 2.003, 14.012], [5.515, 4.912, 16.406], [3.859, 2.597, 12.564], [1.051, 4.316, 9.814], [0.984, 4.418, 8.213], [3.121, 0.982, 10.539], [2.634, 7.813, 12.462], [9.368, 2.627, 7.706], [5.788, 7.418, 14.988], [7.318, 6.586, 5.551], [1.026, 5.926, 5.956], [5.529, 4.662, 6.096], [2.328, 9.802, 20.24], [4.836, 6.237, 22.494], [7.323, 0.991, 24.253], [4.836, 9.736, 22.496], [7.55, 2.751, 20.212], [7.365, 6.237, 22.297], [2.118, 6.233, 22.318], [6.202, 4.513, 20.582], [7.322, 4.488, 24.251], [4.523, 0.983, 24.314], [6.176, 1.005, 20.662], [9.763, 7.985, 24.317], [2.077, 4.484, 24.274], [7.323, 7.993, 24.247], [10.092, 2.73, 22.502], [10.534, 5.961, 15.204], [7.58, 9.72, 20.204], [4.988, 8.038, 18.919], [6.222, 8.023, 20.64], [0.956, 4.426, 20.714], [10.29, 1.43, 14.474], [7.365, 9.744, 22.293], [3.374, 6.234, 23.897], [8.956, 9.731, 18.72], [2.358, 6.243, 19.948], [10.16, 4.329, 19.122], [11.21, 0.982, 22.797], [10.067, 0.996, 18.982], [8.616, 9.735, 23.881], [3.539, 4.46, 20.166], [2.119, 9.735, 22.316], [6.105, 2.718, 18.73], [3.513, 1.1, 20.438], [3.374, 2.732, 23.897], [8.96, 2.783, 18.764], [11.207, 4.482, 22.799], [8.744, 7.984, 20.396], [8.615, 6.235, 23.884], [3.374, 9.734, 23.898], [10.092, 9.733, 22.5], [11.449, 7.911, 20.554], [3.91, 6.21, 18.393], [7.367, 2.733, 22.294], [2.343, 2.771, 20.231], [1.415, 5.131, 18.479], [8.664, 0.994, 20.46], [8.615, 2.731, 23.883], [4.523, 7.984, 24.313], [5.954, 4.486, 22.778], [5.132, 4.585, 18.839], [7.714, 6.275, 20.215], [2.12, 2.728, 22.315], [4.838, 2.735, 22.498], [10.187, 8.142, 18.865], [4.965, 0.992, 19.048], [3.639, 9.903, 18.621], [5.953, 7.988, 22.775], [5.955, 0.986, 22.777], [2.313, 7.318, 15.522], [2.079, 7.986, 24.274], [9.761, 4.481, 24.315], [9.408, 6.196, 18.657], [11.208, 7.984, 22.799], [8.705, 4.514, 20.534], [0.963, 0.976, 20.701], [3.237, 2.446, 15.136], [2.079, 0.986, 24.274], [9.765, 0.981, 24.316], [1.021, 2.562, 18.732], [10.093, 6.234, 22.505], [4.522, 4.486, 24.312], [6.149, 9.812, 18.737], [0.913, 7.446, 13.605], [1.294, 5.895, 16.618], [8.01, 9.954, 15.004], [7.852, 3.861, 15.669], [10.405, 8.798, 16.575], [2.897, 4.937, 16.284], [3.477, 7.968, 20.245], [0.314, 4.07, 12.934], [4.074, 5.884, 14.146], [6.528, 9.609, 13.37], [6.35, 6.313, 18.727], [3.618, 2.618, 18.225], [4.391, 8.195, 16.918], [9.518, 1.055, 16.998], [1.513, 7.409, 18.046], [0.672, 3.783, 16.491], [4.271, 6.49, 16.016], [1.74, 0.91, 16.636], [0.989, 9.869, 18.761], [2.273, 2.649, 16.75], [0.642, 9.664, 14.026], [9.774, 3.643, 14.809], [2.277, 9.24, 16.862], [9.662, 10.316, 15.661]]}, "run_times": ["melt and quench of 2 cells with the learned potential PET-MAD, 64 runs (168 atoms): 2,176 to 6,065 s each on 4 vCPUs (AMD EPYC, Intel Xeon).", "r²SCAN relaxation in VASP, 128 runs (168 atoms): 936 to 8,833 s each on 16 vCPUs (AMD EPYC, Intel Xeon).", "HSE06 single point in VASP, 4 runs (168 atoms): 1,689 to 2,091 s each on 16 vCPUs (AMD EPYC)."]}